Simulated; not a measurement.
{"formula": "Sr3UN4", "space_group": "P2/c", "property": "Bader charges", "method": {"name": "r²SCAN, with Bader's analysis of the density", "program": "our DFT code", "known_error": "In our tests on over 100 crystals, our DFT code's and VASP's mean charges of an element differed by 0.01 e in the median, and by about 0.3 e at most, in perchlorates, where our DFT code's match a calculation with all the electrons."}, "notes": ["Sites are numbered by element in the order of the structure's list, and are given only where an element's atoms differ by 0.05 e or more.", "A Bader charge is not an oxidation state: in a salt it's usually smaller, and in an alloy it also counts how the atoms share the space.", "Our own script averages the atoms' charges, and gives any maximum of the density on a bond between two like atoms of a non-metal or metalloid to those atoms.", "The values leave out spin–orbit coupling.", "The remaining notes are on the crystal's structure and ground state.", "In our tests against measurement, r²SCAN bound U₂N₃ too strongly, by 0.12 to 0.15 eV per atom, though it had UN's formation energy right.", "The gap in r²SCAN is typically 20 to 30% too narrow, by our tests.", "With spin–orbit coupling a gap in r²SCAN is usually too narrow, so it needn't be nearer the real one than the gap without."], "values": {"mean_charges_e": {"Sr": 1.44, "U": 2.45, "N": -1.69}, "charges_of_unlike_sites_e": {"N1": -1.74, "N2": -1.64}, "mean_basin_volumes_Å3": {"Sr": 17.8, "U": 15.8, "N": 17.2}}, "structure": {"cell": {"a": 6.409, "b": 7.285, "c": 6.302, "beta": 110.48}, "sites": [["Sr", "2e", 0, 0.1211, 0.25], ["Sr", "2e", 0, 0.6276, 0.25], ["Sr", "2f", 0.5, 0.3771, 0.25], ["U", "2f", 0.5, 0.8782, 0.25], ["N", "4g", 0.277, 0.3302, 0.5495], ["N", "4g", 0.3073, 0.0939, 0.0037]], "relaxed_in": "r²SCAN", "starting_structure": "a calculated one from the Alexandria database"}, "ground_state": {"method": "r²SCAN", "program": "our DFT code", "energy_above_hull_meV_per_atom": 0, "magnetic_order": "none"}, "run_times": {"this_property": ["Our DFT code, r²SCAN single point with Bader charges (16 atoms, 144 k-points): 21 s on 16 vCPUs (AMD EPYC)."]}}